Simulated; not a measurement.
{"material": "amorphous SiO₂/largely crystalline HfO₂ with an oxide layer of 75% Ag and 25% Ti", "family": "dipole layers between amorphous silica and largely crystalline hafnia", "design": {"dopant": "Ag", "codopant": "Ti", "share": 25}, "added_cations_1e14_per_cm2": {"Ag": 5.44, "Ti": 1.81}, "method": "Learned potentials made this structure. NEP89 quenched the two films, and PET-MAD relaxed them, and then, with every mass set to 25 u, melted the middle of the stack at 5000 K, held it at 3200 K for 4.5 ps, cooled it to 1400 K in 9 ps and then to 100 K, and relaxed it. r²SCAN at 500 eV (PAW, Γ point, dipole correction) then relaxed it for up to 12 steps, towards 0.12 eV/Å. Atoms tagged 0 stayed where the potentials put them, and those tagged 2 moved as one body. The undoped stacks' and crystalline oxides' values were calculated beforehand in the DFT code, with the same PAW files. A threshold shift is the vacuum step of a blank, which is the same stack with a layer of HfO₂, less this stack's.", "check_against_measurements": "This method missed its check: for six elements, differences between mean shifts were 0.32 V off, where 0.25 was allowed and predicting no change gives 0.44. That supports a large change's direction, and not its size. The other quantities are unchecked. No measured shift was compared for Ag. Measured with Ti alone, in other stacks: about +0.25 V for 1 nm of its oxide (Maeng et al., Applied Physics Letters 96, 082905, 2010).", "limits": "There is no silicon channel, gate metal or fixed charge, and the layer was put at the interface by hand. The potentials have no explicit long-range electrostatics. PET-MAD's energies favour large dipoles more than r²SCAN's do, so it probably exaggerates differences between layers. The slab's free faces can set its gap. The melt's height is fixed by an assumed volume for each oxide, which the added thickness mostly repeats.", "note": "This is one small glass. Its step scatters from glass to glass by 0.6 to 1.2 V, depending on the layer, so only the mean of many is a prediction. A state's shares are as the DFT code divides it among the atoms, and another division would give other shares.", "zero_of_the_shifts": "The blank only adds HfO₂ to HfO₂, which should shift nothing, yet its vacuum step lies 0.26 ± 0.05 V from that of the stack with no layer, for an unknown cause. So the zero of these shifts is unsure by about that much, and those from the blank were mostly more negative than the measured ones.", "threshold_shift_of_all_cells_V": {"mean": -0.882, "standard_error": 0.079, "cells": 122, "mean_from_the_stack_with_no_layer": -0.603}, "r2SCAN": {"vacuum_step_hafnia_less_silica_eV": -0.533, "slab_gap_eV": 1.988, "highest_filled_state_shares": {"Si": 0.01, "O": 0.44, "Hf": 0.01, "Ti": 0.0, "Ag": 0.54}, "lowest_empty_state_shares": {"Si": 0.02, "O": 0.34, "Hf": 0.02, "Ti": 0.02, "Ag": 0.6}, "threshold_shift_V": -1.083, "largest_force_left_eV_per_angstrom": 0.091, "dopants": {"Ag": {"effective_coordination_number": 2.38, "oxygen_bond_angstrom": 2.225, "share_of_its_oxygens_on_Si": 0.42, "share_of_its_oxygens_on_Hf": 0.58}, "Ti": {"effective_coordination_number": 4.74, "oxygen_bond_angstrom": 1.9, "share_of_its_oxygens_on_Si": 0.5, "share_of_its_oxygens_on_Hf": 0.38}}, "Si_O_Si_bridges": 44, "oxygens_on_one_Si": 8, "O_O_bonds": 0}, "structure_from_the_learned_potentials": {"cell_angstrom": [10.5, 10.5, 29.0], "elements": "Si O Si O O O O O O Si O O O O Si Si O Si O Si O O O O Si O Si Si O O Si O O Si Si Si O O O Si O Si O O O Si Si Si Si O O O O O O O O O O O Si Si O O Si O O Si O O O O Hf O O O O O O O O O O O Hf Hf Hf O Hf O O O O O Hf Hf O O Hf O Hf O O O Hf O O O O Hf Hf O O Hf O O O O Hf Hf O O Hf Hf O O Hf O O Hf O O O Hf Hf O O O Hf O Hf O Hf O Ti O O O O Ag Ag Ag O Ag O O Ti Ag Ag", "tags": "111010101100101011100001100001100000100110101101111001101110001000011100111121222112111212221112212122221211222122212111211211122111122112212222111111111111111", "positions_angstrom": [[6.716, 8.94, 10.932], [10.306, 1.18, 10.506], [3.987, 9.392, 11.819], [9.895, 1.526, 6.337], [6.153, 3.14, 12.414], [2.95, 8.216, 5.615], [7.191, 4.989, 16.102], [3.954, 6.67, 9.04], [8.848, 2.529, 12.418], [9.986, 1.388, 12.098], [7.539, 0.433, 5.568], [5.524, 9.154, 5.54], [0.913, 4.805, 16.083], [8.316, 4.594, 7.98], [5.911, 3.961, 16.067], [4.426, 3.384, 8.863], [4.297, 5.182, 12.213], [7.228, 4.509, 9.148], [2.118, 2.175, 10.598], [0.412, 2.685, 6.88], [1.203, 8.597, 7.526], [1.874, 0.763, 8.504], [1.94, 2.366, 6.464], [7.278, 5.924, 9.939], [8.082, 6.283, 11.294], [10.326, 4.081, 6.315], [7.068, 9.426, 6.01], [8.041, 10.284, 8.61], [0.317, 2.795, 8.509], [5.901, 8.152, 9.799], [2.46, 1.684, 12.108], [9.375, 7.399, 7.56], [2.1, 6.208, 7.109], [9.219, 7.242, 5.943], [4.06, 9.236, 6.27], [2.875, 1.327, 7.314], [0.947, 1.854, 12.835], [3.12, 4.274, 8.534], [8.546, 5.795, 5.618], [7.628, 3.515, 11.896], [7.623, 7.806, 11.721], [1.636, 7.568, 6.336], [5.612, 9.747, 11.831], [5.764, 4.244, 8.51], [7.665, 3.406, 10.269], [4.646, 3.609, 11.993], [8.265, 1.59, 6.446], [4.404, 8.198, 9.234], [0.587, 6.776, 10.657], [4.562, 3.128, 10.439], [7.666, 10.029, 10.162], [0.289, 7.352, 5.41], [3.415, 0.221, 6.271], [9.676, 6.141, 11.069], [3.522, 9.062, 10.284], [9.588, 9.929, 8.274], [7.829, 5.078, 12.365], [3.559, 2.645, 12.76], [9.635, 10.463, 12.729], [7.849, 1.303, 8.024], [10.303, 8.498, 8.324], [2.657, 5.803, 8.584], [1.441, 5.866, 9.648], [7.112, 9.356, 7.642], [8.732, 4.411, 6.437], [4.313, 8.902, 7.821], [8.168, 8.371, 5.409], [0.998, 1.713, 9.513], [2.996, 0.144, 12.251], [0.158, 8.144, 9.869], [4.19, 2.051, 7.96], [7.878, 3.098, 5.944], [4.178, 9.929, 18.377], [2.486, 3.573, 17.986], [0.779, 5.956, 19.812], [2.452, 8.794, 17.913], [0.72, 4.265, 23.59], [0.646, 3.201, 19.612], [4.222, 4.266, 23.59], [0.721, 9.515, 23.591], [9.473, 1.856, 21.581], [4.224, 0.704, 19.944], [4.295, 3.208, 19.69], [7.722, 9.514, 23.59], [7.714, 9.872, 18.105], [4.195, 4.716, 18.325], [5.948, 7.401, 19.5], [4.223, 9.514, 23.591], [2.452, 7.335, 19.414], [5.972, 9.832, 21.771], [5.97, 1.858, 21.581], [9.473, 9.831, 21.77], [7.719, 8.482, 19.604], [5.935, 5.953, 18.154], [0.662, 4.668, 18.117], [2.471, 8.364, 23.161], [4.218, 7.074, 23.528], [2.997, 6.997, 14.843], [9.473, 3.114, 23.163], [9.443, 6.006, 17.961], [4.222, 5.699, 22.06], [7.724, 4.265, 23.591], [7.724, 7.073, 23.531], [4.223, 1.824, 23.538], [9.49, 7.369, 19.45], [2.472, 4.583, 21.772], [4.165, 8.494, 19.798], [0.748, 8.496, 19.783], [9.473, 4.578, 21.768], [5.972, 3.114, 23.164], [9.473, 8.363, 23.162], [5.895, 0.711, 17.955], [0.722, 7.072, 23.535], [4.223, 0.452, 22.065], [2.466, 7.11, 21.577], [4.108, 5.973, 19.934], [0.723, 1.824, 23.536], [2.576, 6.05, 17.756], [7.768, 4.813, 18.198], [0.743, 9.933, 18.359], [2.474, 1.862, 21.583], [6.005, 2.766, 15.059], [9.422, 2.103, 19.409], [2.472, 3.116, 23.165], [0.684, 0.704, 19.922], [5.834, 8.74, 17.931], [2.455, 2.144, 19.443], [5.973, 4.582, 21.773], [5.973, 7.107, 21.579], [5.996, 2.063, 19.436], [9.418, 3.487, 17.759], [7.77, 5.986, 19.929], [7.729, 0.707, 19.847], [7.723, 0.449, 22.063], [0.722, 5.701, 22.061], [9.505, 0.767, 17.855], [7.68, 3.261, 19.585], [7.722, 1.823, 23.533], [0.724, 0.451, 22.064], [9.567, 8.786, 17.922], [7.724, 5.698, 22.061], [9.475, 7.107, 21.579], [5.972, 8.364, 23.161], [2.473, 9.835, 21.774], [2.645, 5.462, 15.662], [7.521, 9.491, 16.055], [4.416, 4.718, 16.126], [2.466, 0.753, 17.983], [2.385, 4.857, 13.932], [9.03, 2.108, 15.918], [7.145, 7.267, 16.013], [6.574, 0.858, 15.49], [3.821, 8.073, 12.687], [0.698, 3.331, 14.52], [5.943, 3.461, 17.698], [1.465, 6.983, 12.013], [3.037, 6.378, 13.042], [8.709, 9.98, 14.482], [0.582, 8.89, 12.66]]}, "structure_after_r2SCAN": {"cell_angstrom": [10.5, 10.5, 29.0], "elements": "Si O Si O O O O O O Si O O O O Si Si O Si O Si O O O O Si O Si Si O O Si O O Si Si Si O O O Si O Si O O O Si Si Si Si O O O O O O O O O O O Si Si O O Si O O Si O O O O Hf O O O O O O O O O O O Hf Hf Hf O Hf O O O O O Hf Hf O O Hf O Hf O O O Hf O O O O Hf Hf O O Hf O O O O Hf Hf O O Hf Hf O O Hf O O Hf O O O Hf Hf O O O Hf O Hf O Hf O Ti O O O O Ag Ag Ag O Ag O O Ti Ag Ag", "tags": "111010101100101011100001100001100000100110101101111001101110001000011100111121222112111212221112212122221211222122212111211211122111122112212222111111111111111", "positions_angstrom": [[6.715, 8.93, 10.931], [10.276, 1.134, 10.48], [3.974, 9.379, 11.848], [9.895, 1.526, 6.337], [6.124, 3.153, 12.441], [2.95, 8.216, 5.615], [6.597, 4.576, 15.908], [3.954, 6.67, 9.04], [8.818, 2.501, 12.387], [9.928, 1.323, 12.071], [7.539, 0.433, 5.568], [5.524, 9.154, 5.54], [0.435, 4.678, 15.904], [8.316, 4.594, 7.98], [5.298, 3.578, 15.898], [4.426, 3.384, 8.863], [4.263, 5.18, 12.331], [7.225, 4.508, 9.146], [2.08, 2.181, 10.588], [0.412, 2.685, 6.88], [1.203, 8.597, 7.526], [1.874, 0.763, 8.504], [1.94, 2.366, 6.464], [7.292, 5.921, 9.934], [8.093, 6.272, 11.293], [10.326, 4.081, 6.315], [7.068, 9.426, 6.01], [8.041, 10.284, 8.61], [0.317, 2.795, 8.509], [5.908, 8.149, 9.787], [2.419, 1.677, 12.093], [9.375, 7.399, 7.56], [2.1, 6.208, 7.109], [9.219, 7.242, 5.943], [4.06, 9.236, 6.27], [2.875, 1.327, 7.314], [0.894, 1.752, 12.795], [3.12, 4.274, 8.534], [8.546, 5.795, 5.618], [7.597, 3.503, 11.891], [7.625, 7.794, 11.712], [1.636, 7.568, 6.336], [5.607, 9.718, 11.837], [5.764, 4.244, 8.51], [7.629, 3.396, 10.265], [4.605, 3.619, 12.028], [8.265, 1.59, 6.446], [4.407, 8.195, 9.237], [0.586, 6.795, 10.655], [4.545, 3.177, 10.454], [7.662, 10.024, 10.16], [0.289, 7.352, 5.41], [3.415, 0.221, 6.271], [9.688, 6.133, 11.079], [3.525, 9.021, 10.312], [9.588, 9.929, 8.274], [7.83, 5.062, 12.354], [3.466, 2.687, 12.742], [9.511, 10.438, 12.742], [7.849, 1.303, 8.024], [10.303, 8.498, 8.324], [2.657, 5.803, 8.584], [1.445, 5.883, 9.651], [7.112, 9.356, 7.642], [8.732, 4.411, 6.437], [4.313, 8.902, 7.821], [8.168, 8.371, 5.409], [0.976, 1.697, 9.508], [3.013, 0.165, 12.225], [0.134, 8.152, 9.867], [4.19, 2.051, 7.96], [7.878, 3.098, 5.944], [3.607, 9.615, 18.159], [1.902, 3.275, 17.808], [0.213, 5.65, 19.599], [1.865, 8.481, 17.722], [0.136, 3.956, 23.398], [0.064, 2.902, 19.422], [3.638, 3.956, 23.398], [0.138, 9.205, 23.399], [8.89, 1.547, 21.389], [3.642, 0.385, 19.738], [3.71, 2.89, 19.525], [7.138, 9.204, 23.398], [7.152, 9.562, 17.907], [3.622, 4.394, 18.171], [5.385, 7.079, 19.3], [3.639, 9.205, 23.398], [1.887, 7.044, 19.235], [5.389, 9.522, 21.579], [5.386, 1.549, 21.389], [8.889, 9.522, 21.578], [7.14, 8.172, 19.406], [5.365, 5.627, 17.948], [0.092, 4.374, 17.928], [1.887, 8.054, 22.969], [3.635, 6.765, 23.336], [2.845, 6.873, 14.866], [8.889, 2.805, 22.971], [8.853, 5.693, 17.766], [3.638, 5.39, 21.868], [7.14, 3.955, 23.399], [7.14, 6.763, 23.339], [3.64, 1.515, 23.345], [8.907, 7.058, 19.256], [1.888, 4.274, 21.58], [3.608, 8.191, 19.582], [0.17, 8.19, 19.604], [8.889, 4.269, 21.576], [5.388, 2.804, 22.972], [8.889, 8.054, 22.97], [5.323, 0.382, 17.761], [0.138, 6.763, 23.343], [3.64, 0.143, 21.873], [1.882, 6.8, 21.385], [3.546, 5.668, 19.754], [0.139, 1.514, 23.344], [2.076, 5.775, 17.582], [7.198, 4.487, 17.989], [0.163, 9.618, 18.18], [1.89, 1.552, 21.39], [5.243, 2.377, 14.894], [8.851, 1.79, 19.22], [1.888, 2.806, 22.973], [0.109, 0.403, 19.735], [5.28, 8.401, 17.698], [1.87, 1.829, 19.255], [5.39, 4.272, 21.58], [5.389, 6.798, 21.387], [5.412, 1.73, 19.245], [8.876, 3.182, 17.551], [7.182, 5.671, 19.726], [7.149, 0.393, 19.651], [7.14, 0.14, 21.871], [0.138, 5.392, 21.869], [8.935, 0.452, 17.681], [7.103, 2.941, 19.361], [7.138, 1.513, 23.341], [0.14, 0.142, 21.872], [8.998, 8.462, 17.737], [7.14, 5.389, 21.869], [8.892, 6.797, 21.387], [5.388, 8.055, 22.968], [1.889, 9.526, 21.581], [2.193, 5.306, 15.521], [7.049, 9.246, 15.84], [3.828, 4.387, 15.962], [1.885, 0.446, 17.795], [1.989, 4.915, 13.729], [8.52, 1.858, 15.713], [6.408, 6.972, 15.871], [6.077, 0.562, 15.264], [3.778, 8.115, 12.786], [0.324, 3.184, 14.421], [5.322, 3.112, 17.524], [1.459, 7.087, 11.987], [2.956, 6.39, 13.074], [8.374, 9.838, 14.374], [0.469, 8.886, 12.695]]}, "run_times": ["melt and quench of 2 cells with the learned potential PET-MAD, 64 runs (159 atoms): 2,038 to 5,096 s each on 4 vCPUs (AMD EPYC, Intel Xeon).", "r²SCAN relaxation, 122 runs (159 atoms): 91 to 1,051 s each on 16 vCPUs (AMD EPYC, Intel Xeon).", "HSE06 single point, 4 runs (159 atoms): 439 to 852 s each on 16 vCPUs (AMD EPYC, Intel Xeon)."]}